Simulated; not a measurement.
{"formula": "GeAs4Se7", "space_group": "P-3m1", "property": "electric field gradients and quadrupole couplings", "method": {"name": "r²SCAN+rVV10", "program": "dft", "known_error": "In our tests on 74 crystals, 83 quadrupole couplings of various elements lay typically 10% from the measured ones, and within 25% four times in five, though small ones can be far off."}, "notes": ["The gradients are for atoms at rest. Vzz is the tensor's principal value of largest size. A coupling is the size of eQVzz/h, for the isotope's tabulated quadrupole moment Q (Stone, IAEA, INDC(NDS)-0833, 2021). A site's number counts its element's sites in the structure's order."], "caution": "The crystal's structure or ground state is in some doubt; see the notes after the results.", "values": {"sites": {"Ge": {"Vzz_1e21_V_per_m2": 0.31, "asymmetry": 0.0, "isotope": "73Ge", "quadrupole_coupling_size_MHz": 1.45, "highest_NQR_line_MHz": 0.242}, "As1": {"Vzz_1e21_V_per_m2": -0.66, "asymmetry": 0.0, "Vzz_axis": "along c", "isotope": "75As", "quadrupole_coupling_size_MHz": 5.0, "highest_NQR_line_MHz": 2.5}, "As2": {"Vzz_1e21_V_per_m2": -0.119, "asymmetry": 0.0, "Vzz_axis": "along c", "isotope": "75As", "quadrupole_coupling_size_MHz": 0.895, "highest_NQR_line_MHz": 0.448}, "Se1": {"Vzz_1e21_V_per_m2": 8.4, "asymmetry": 0.0}, "Se2": {"Vzz_1e21_V_per_m2": -7.24, "asymmetry": 0.0}, "Se3": {"Vzz_1e21_V_per_m2": -6.41, "asymmetry": 0.0}, "Se4": {"Vzz_1e21_V_per_m2": 7.56, "asymmetry": 0.0}}}, "structure": {"cell": {"a": 3.799, "c": 21.958}, "sites": [["Ge", "1a", 0, 0, 0], ["As", "2d", "1/3", "2/3", 0.1562], ["As", "2d", "1/3", "2/3", 0.4207], ["Se", "1b", 0, 0, 0.5], ["Se", "2c", 0, 0, 0.2211], ["Se", "2d", "1/3", "2/3", 0.6451], ["Se", "2d", "1/3", "2/3", 0.9245]], "relaxed_in": "r²SCAN+rVV10", "starting_structure": "a calculated one from the Alexandria database"}, "ground_state": {"method": "r²SCAN+rVV10", "program": "dft", "energy_above_hull_meV_per_atom": 59, "magnetic_order": "none"}, "notes_on_the_results": {"notes": ["By Löwdin's projections, As1's p orbital along the axis of Vzz holds 0.92 electrons, and the two across it 0.91 each on average; As2's p orbital along the axis of Vzz holds 0.91 electrons, and the two across it 0.91 each on average. These counts move charge from anions to cations, so they compare only between sites with like neighbours, and to about 0.03 electron. In our tests an imbalance of under 0.2 electron followed the gradient poorly.", "The remaining notes are on the crystal's structure and ground state.", "At its size, the gap in r²SCAN+rVV10 is typically 20 to 40% too narrow, by our tests, and can be under half the real one."]}, "run_times": {"this_property": ["r²SCAN+rVV10 single point with electric field gradients (12 atoms, 200 k-points): 22 s on 4 vCPUs (AMD EPYC).", "r²SCAN+rVV10 single point (12 atoms, 200 k-points): 29 s on 4 vCPUs (Intel Xeon).", "Together these used 3.4 vCPU-minutes."]}}